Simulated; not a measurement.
{"formula": "LiEuPSe4", "space_group": "Ama2", "property": "altermagnetism and spin splitting", "method": {"name": "r²SCAN+rVV10", "program": "dft", "known_error": "Its classing of a given order agreed with a second analysis for all 137 antiferromagnets in our tests, so it is as sure as the calculated order and structure."}, "notes": ["The remaining notes are on the crystal's structure and ground state.", "A real form can lie above another if it is made at high pressure or temperature. DFT can also misrank two forms, as r²SCAN puts rutile above anatase, and hcp Co above bcc.", "r²SCAN can make the volume of a compound of divalent Eu 5% too small.", "r²SCAN puts europium's filled 4f states too high, so the real gap may be much wider than r²SCAN's.", "r²SCAN+rVV10 can choose the wrong magnetic order, or give one to a crystal that really has none."], "caution": "Some of these results are doubtful; see the notes after them.", "structure": {"cell": {"a": 9.756, "b": 9.84, "c": 7.331}, "sites": [["Li", "4a", 0, 0, 0], ["Eu", "4a", 0, 0, 0.4737], ["P", "4b", 0.25, 0.2097, 0.9842], ["Se", "4b", 0.25, 0.0231, 0.1605], ["Se", "4b", 0.25, 0.3909, 0.1619], ["Se", "8c", 0.0594, 0.209, 0.8175]], "relaxed_in": "r²SCAN+rVV10", "starting_structure": "a calculated one from the Materials Project"}, "values": {"is_altermagnet": false, "largest_spin_moment_within_a_sphere_μB": 6.83, "best_other_order_less_best_altermagnet_meV_per_magnetic_atom": -0.9}, "ground_state": {"method": "r²SCAN+rVV10", "program": "dft", "energy_above_hull_meV_per_atom": 70, "magnetic_order": "antiferromagnetic"}, "notes_on_the_results": {"notes": ["In the calculated order, spins are parallel out to 4.88 Å, and opposed in all of the Eu–Eu pairs at 6.14 Å and in none at 7.33 Å. The real crystal's pattern can be another.", "It isn't an altermagnet, since a translation takes one spin's atoms to the other's, which makes the two spins' bands the same at every k-point. Of the orders that were searched, the best altermagnet lies within 1 meV per Eu of it, which is too close to rank. That compares the best order of each sort on the structure and k-points of the search's rougher runs, and so leaves out what each gains by relaxing.", "The remaining notes are on the crystal's structure and ground state.", "Another structure of this formula, one built by analogy with a form of LiEuPS₄, in space group I4_1/acd, lies 42 meV per atom below the crystal."]}}